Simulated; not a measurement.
{"formula": "Hf3Ti3NiSb2", "space_group": "P-62m", "property": "relaxed structure and formation energy", "method": {"name": "r²SCAN", "program": "dft", "known_error": "On magnetic metals in our tests, it missed measured formation enthalpies by 0.08 eV per atom and volumes by 2% on average. Its competing phases and elements may have used any of our builds. Put on one zero, their energies agreed within 0.13 meV per atom in nine of ten, but about one magnetic run in fifty ended in another state."}, "notes": ["A learned potential took the relaxation's first steps, and DFT finished it. No distortion of lower symmetry was looked for, except any that an order of spins or orbitals brings, so the crystal may be unstable against one.", "The values with spin–orbit coupling rest on a further run, with no atom moved and the spins started along c. All the others leave it out.", "The hull is built from a list of measured and predicted phases of these elements, in the same method. Most of those were relaxed by a learned potential and then loosely by DFT, which in a few left the potential's cell as it was.", "In our tests the cohesive energies of 22 transition metals missed by 0.4 eV per atom on average, and a compound carries its elements' errors in proportion.", "The states at the Fermi level are averaged over about 0.1 eV.", "Our list of phases has no other structure of this formula, so none was compared.", "A non-collinear magnetic order, of which none was calculated, may be lower."], "caution": "Some of these results are doubtful; see the notes after them.", "structure": {"cell": {"a": 7.549, "c": 3.504}, "sites": [["Hf", "3f", 0.2438, 0, 0], ["Ti", "3g", 0.6004, 0, 0.5], ["Ni", "1b", 0, 0, 0.5], ["Sb", "2c", "1/3", "2/3", 0]], "relaxed_in": "r²SCAN", "before_relaxation": {"source": "a calculated one from the Open Quantum Materials Database", "space_group": "P-62m", "cell": {"a": 7.587, "c": 3.476}, "sites": [["Hf", "3f", 0.2448, 0, 0], ["Ti", "3g", 0.601, 0, 0.5], ["Ni", "1b", 0, 0, 0.5], ["Sb", "2c", "1/3", "2/3", 0]]}}, "values": {"formation_energy_eV_per_atom": -0.483, "energy_above_hull_meV_per_atom": 35, "cohesive_energy_eV_per_atom": 5.25, "band_gap_eV": 0.0, "states_at_fermi_level_per_eV_per_atom": 0.45, "unenhanced_sommerfeld_coefficient_mJ_per_K2_per_mol_of_atoms": 1.07, "density_g_per_cm3": 9.42, "volume_Å3_per_atom": 19.22, "magnetic_order": "antiferromagnetic", "kind_of_order_is_decided_in_this_method": true, "net_moment_μB_per_formula_unit": 0.0, "formation_energy_with_spin_orbit_eV_per_atom": -0.484, "band_gap_with_spin_orbit_eV": 0.0, "states_at_fermi_level_with_spin_orbit_per_eV_per_atom": 0.46, "dimensions_of_bonding": 3, "is_polar": false, "nearest_neighbours_Å": {"Hf–Ni": 2.54, "Ti–Sb": 2.9}, "neighbours": {"Hf": "2 Ni at 2.54 Å (87° apart), 2 Sb at 2.91 Å, 6 Ti (4 at 3.16 and 2 at 3.21 Å) and 4 Hf (2 at 3.19 and 2 at 3.50 Å)", "Ti": "4 Sb at 2.90 Å, 1 Ni at 3.02 Å, 6 Hf (4 at 3.16 and 2 at 3.21 Å) and 2 Ti at 3.50 Å", "Ni": "6 Hf at 2.54 Å and 3 Ti at 3.02 Å", "Sb": "6 Ti at 2.90 Å and 3 Hf at 2.91 Å"}, "shortest_distances_of_other_pairs_Å": {"Ni–Ni": 3.5, "Sb–Sb": 3.5}, "lowest_mixture_of_other_formulas": [{"formula": "Hf6NiSb2", "space_group": "P-62m", "share_of_atoms": 0.5, "formation_energy_eV_per_atom": -0.55, "structure_is_from": "the Materials Project"}, {"formula": "Ti6NiSb2", "space_group": "P-62m", "share_of_atoms": 0.5, "formation_energy_eV_per_atom": -0.486, "structure_is_by_analogy": true}], "energy_above_that_mixture_meV_per_atom": 35}, "notes_on_the_results": {"notes": ["The formation energy is relative to hcp Hf, ω-Ti (lower in r²SCAN than its usual form), ferromagnetic fcc Ni and rhombohedral Sb.", "Only some starts reach its moments, and DFT often gives such a metal moments that the real one lacks, so this one's may not be real.", "In its magnetic order, a distortion strains the crystal by up to 0.4% and shifts atoms by up to 0.01 Å, which is averaged out in the structure that is given."]}, "run_times": {"relaxation_and_ground_state": ["The learned potential PET-OMat, first guess at the structure, which DFT may not use (9 atoms): 10 s on 4 vCPUs (Intel Xeon).", "r²SCAN single point, 11 runs: from 18 s (9 atoms, 250 k-points, light settings) to 2.3 min (18 atoms, 5×5×5 k-mesh, spin-polarised, light settings) on 4 vCPUs (Intel Xeon), summing to 13 min.", "r²SCAN single point, 4 runs (18 atoms, spin-polarised): from 22 s (5×5×5 k-mesh, light settings) to 1.9 min (512 k-points) on 16 vCPUs, summing to 4.7 min.", "r²SCAN relaxation, 2 runs (9 atoms, 275 k-points, 5 steps): 65 to 67 s each on 4 vCPUs (Intel Xeon).", "r²SCAN relaxation (18 atoms, 135 k-points, spin-polarised, 6 steps): 3.4 min on 16 vCPUs (Intel Xeon).", "r²SCAN single point with band energies (18 atoms, 512 k-points, bands at 115 k-points, spin-polarised): 2.1 min on 16 vCPUs (AMD EPYC).", "r²SCAN single point with density of states (18 atoms, 4×4×4 k-mesh, 8×8×8 k-mesh for the density of states, spin-polarised): 44 s on 16 vCPUs (AMD EPYC).", "r²SCAN+SOC single point with density of states (18 atoms, 4×4×4 k-mesh, 8×8×8 k-mesh for the density of states): 3.0 min on 16 vCPUs (Intel Xeon).", "Together these used 4.7 vCPU-hours."]}}